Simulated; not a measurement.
{"formula": "Ca5Pd2Au2", "space_group": "Cmce", "property": "Mössbauer parameters", "of": {"nucleus": "197Au"}, "method": {"name": "r²SCAN", "program": "dft", "known_error": "Those of linear gold(I) were 11 to 38% too small, and those of square-planar gold(III) up to 1.9 mm/s off, most of all where the measured one is near zero."}, "notes": ["Spin–orbit coupling is left out, which can move the gradients at and beside Au. In our tests it moved some heavy elements' by next to nothing, and Bi's in Bi₂Se₃ by over half.", "The line was fitted to shifts from −1.47 to +2.45 mm/s, so one outside that range may be further off."], "structure": {"cell": {"a": 15.21, "b": 7.751, "c": 7.779}, "sites": [["Ca", "4a", 0, 0, 0], ["Ca", "16g", 0.1347, 0.1707, 0.3336], ["Pd", "8f", 0, 0.1241, 0.6248], ["Au", "8d", 0.2023, 0, 0]], "relaxed_in": "r²SCAN", "starting_structure": "a calculated one from the Alexandria database"}, "values": {"sites": {"Au": {"isomer_shift_mm_per_s": null, "quadrupole_splitting_mm_per_s": 0.2, "Vzz_1e21_V_per_m2": 1.85, "asymmetry": 0.29, "Vzz_axis": "along a (towards a neighbouring Ca)"}}}, "ground_state": {"method": "r²SCAN", "program": "dft", "energy_above_hull_meV_per_atom": 25, "magnetic_order": "none"}, "notes_on_the_results": {"notes": ["The parameters are for atoms at rest. Velocities are for the γ ray of 77.3 keV. The splitting has the sign of eQVzz, for the ground level's tabulated quadrupole moment Q of +547 mb (Stone, IAEA, INDC(NDS)-0833, 2021).", "At Au the isomer shift comes out as +7.89 mm/s.", "At Au, a coarser mesh of k-points changes the quadrupole splitting by 0.03 mm/s.", "By Löwdin's projections in the DFT code, Au's d orbitals hold 9.72 electrons, and dxy + dx²−y² − (dxz + dyz)/2 − dz² is +0.01, with z along the axis of Vzz. These counts move charge from anions to cations, so they compare only between sites with like neighbours, and to about 0.03 electron. A positive imbalance makes Vzz more positive, but uneven p orbitals, which aren't counted, often outweigh it.", "The isomer shift is against a source in Pt, from the density at the nucleus by a straight line that is fitted to the measured shifts of 12 sites. It misses those by nearly a fifth of their range, so the shift isn't given as a value."]}, "run_times": {"this_property": ["r²SCAN single point with electric field gradients (18 atoms, 448 k-points): 3.1 min on 4 vCPUs (Intel Xeon).", "r²SCAN single point with electric field gradients on a coarser k-mesh as a check (18 atoms, 200 k-points): 2.3 min on 4 vCPUs (Intel Xeon).", "r²SCAN single point (18 atoms, 200 k-points): 37 s on 16 vCPUs (Intel Xeon).", "Together these used 31 vCPU-minutes."]}}